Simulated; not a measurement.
{"formula": "NiTiO3", "space_group": "R-3", "property": "the electronic and static permittivities, Born charges and optical vibrations at Γ", "method": {"name": "the dielectric response, starting from the crystal as relaxed in revPBE", "program": "our DFT code", "run_in": "revPBE", "as_run": ["Our DFT code calculated the response to a field and the vibrations at Γ by perturbation theory in revPBE, for the relaxed crystal, in its magnetic order."], "by_quantity": ["birefringence: revPBE, of the electrons alone, at long wavelengths; in size", "refractive index: revPBE, of the electrons alone, at long wavelengths"], "in_general": "Perturbation theory gives the electronic permittivity and, except in most magnets, the Born charges. Where it can't take the ground state's functional, another stands in. Harmonic vibrations give the ions' part. Against measurements, r²SCAN's electronic permittivity was typically 5% off (HSE06's 2%), at worst 31% high or 66% low, and the top frequency 3%. Across 120 crystals, r²SCAN's static permittivity was typically 4% off below 20, and 21% above. Our DFT code gives the electrons' response and force constants. A repeat uses VASP. Our own scripts take slopes where runs give only forces or Berry phases, impose symmetry and sum rules, find the modes, and apply Gonze and Lee's formulas.", "caveats": ["In our tests r²SCAN's ε∞ was 7% above measurement in GaAs, but 29% in Cu₂O, whose band edge has d states."]}, "notes": ["Our DFT code calculated the response to a field and the vibrations at Γ by perturbation theory in revPBE, for the relaxed crystal, in its magnetic order."], "caution": "Some of these results are doubtful; see the notes after them.", "values": {"electronic_permittivity": 7.91, "static_permittivity": 24.1, "refractive_index": 2.812, "birefringence": 0.151, "lowest_optical_vibration_at_Γ_in_cm⁻¹": 174, "highest_vibration_at_Γ_without_the_longitudinal_shift_in_cm⁻¹": 641, "highest_vibration_at_Γ_with_the_longitudinal_shift_in_cm⁻¹": 679}, "structure": {"cell": {"a": 5.09, "c": 13.977}, "sites": [["Ni", "6c", 0, 0, 0.1519], ["Ti", "6c", 0, 0, 0.3579], ["O", "18f", 0.0141, 0.6986, 0.253]], "relaxed_in": "revPBE", "starting_structure": "a measured one from the Crystallography Open Database"}, "notes_on_the_results": {"notes": ["Electronic permittivity ε∞, with the ions held: 8.19 in the plane of a and b and 7.34 along c, with a mean of 7.91. Well below the gap and above the vibrations, the mean gives a refractive index of 2.812, and the birefringence is 0.151, with the lower index for a field along c. In revPBE, whose gaps are usually too narrow, the least direct gap is only 1.34 eV, so the index and the figures that follow from it may be too large. In our tests r²SCAN's ε∞ was 7% above measurement in GaAs, but 29% in Cu₂O, whose band edge has d states.", "Born charges in e, as means over directions: Ni +2.14, Ti +5.33 (principal values +4.15, +5.92 and +5.92), O −2.49 (principal values −3.85, −2.36 and −1.26).", "Static permittivity, with the ions free and the cell held: 27.4 in the plane of a and b and 17.4 along c, with a mean of 24.1. Of the 16.2 that the ions add to the mean, 7.66 comes from the vibration at 273 cm⁻¹ (kinetic energy 78% O and 19% Ni), 2.63 from that at 501 cm⁻¹ (85% O and 15% Ti) and 1.71 from that at 262 cm⁻¹ (56% Ni and 40% O). The lowest vibration that adds 0.1 or more is at 211 cm⁻¹ (46% Ti, 42% Ni and 12% O), and adds 1.13. The polar vibrations' mean frequency, weighted by what each adds and taken over inverse squares, is 298 cm⁻¹.", "Optical vibrations at Γ, without the longitudinal shift, run from 174 to 641 cm⁻¹, and number 27. The lowest one's kinetic energy is 83% Ni and 16% Ti, and the highest one's 98% O. With the field that a long polar wave brings, the highest frequency in any direction is 679 cm⁻¹, and that vibration's kinetic energy is 84% O and 16% Ti."], "on_the_method": {"caveats": ["In revPBE, whose gaps are usually too narrow, the least direct gap is only 1.34 eV, so the index and the figures that follow from it may be too large."]}}, "run_times": {"this_calculation": ["Our DFT code, revPBE DFPT Γ-point phonons, permittivity and Born charges with their ground state (10 atoms, 6×6×6 k-mesh, 6×6×6 k-mesh for the field's response in a reduced basis, spin-polarised): 12 min on 16 vCPUs (Intel Xeon)."]}}